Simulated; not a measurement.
{"formula": "YFe3Co2", "space_group": "P6/mmm", "property": "electric field gradients and quadrupole couplings", "method": {"name": "r²SCAN", "program": "dft", "known_error": "In our tests on 74 crystals, none a known magnet or with a U, 83 quadrupole couplings lay typically 10% from the measured ones, but small ones can be far off, and in four salts with nearly degenerate d orbitals Fe's Mössbauer splittings were mostly 1.6 to 3 times too large."}, "notes": ["The gradients are for atoms at rest. Vzz is the tensor's principal value of largest size. A coupling is the size of eQVzz/h, for the isotope's tabulated quadrupole moment Q (Stone, IAEA, INDC(NDS)-0833, 2021).", "The gradients are those of the magnetic state, whose order, uneven filling of the orbitals or slight distortion can give a site a gradient or an asymmetry that the structure's symmetry forbids. Where it makes a site's atoms differ, the largest is given. An NQR line leaves out the hyperfine field of that order, which would split it.", "The remaining notes are on the crystal's structure and ground state.", "r²SCAN puts the magnetic metals Cr, Fe and Co too low in energy beside many of their compounds, so one that has been made can seem unstable, most of all where that element is among its competing phases.", "r²SCAN can give a metal moments that are too large, or that the real one lacks, and can choose the wrong order."], "caution": "Some of these results are doubtful; see the notes after them.", "values": {"sites": {"Y": {"Vzz_1e21_V_per_m2": 7.01, "asymmetry": 0.0}, "Fe": {"Vzz_1e21_V_per_m2": 6.09, "asymmetry": 0.9}, "Co": {"Vzz_1e21_V_per_m2": -9.26, "asymmetry": 0.0, "Vzz_axis": "along c", "isotope": "59Co", "quadrupole_coupling_size_MHz": 94.1, "highest_NQR_line_MHz": 20.2}}}, "structure": {"cell": {"a": 5.058, "c": 3.93}, "sites": [["Y", "1a", 0, 0, 0], ["Fe", "3g", 0.5, 0, 0.5], ["Co", "2c", "1/3", "2/3", 0]], "relaxed_in": "r²SCAN", "starting_structure": "a calculated one from the Alexandria database"}, "ground_state": {"method": "r²SCAN", "program": "dft", "energy_above_hull_meV_per_atom": 70, "magnetic_order": "ferromagnetic"}, "notes_on_the_results": {"notes": ["By Löwdin's projections, Co's d orbitals hold 7.78 electrons, and dxy + dx²−y² − (dxz + dyz)/2 − dz² is −0.11, with z along the axis of Vzz. These counts move charge from anions to cations, so they compare only between sites with like neighbours, and to about 0.03 electron. A positive imbalance makes Vzz more positive, but uneven p orbitals, which aren't counted, often outweigh it.", "At Y and Fe, a coarser mesh of k-points may change the gradient by up to a quarter, or by 0.04 × 10²¹ V/m² where it is small.", "Where the asymmetry is near 1, Vzz's sign and axis say little."]}, "run_times": {"this_property": ["r²SCAN single point with electric field gradients, 2 runs (6 atoms, spin-polarised): 19 s (2,704 k-points) and 39 s (5,376 k-points) on 16 vCPUs (AMD EPYC).", "r²SCAN single point (6 atoms, 1,300 k-points, spin-polarised): 36 s on 4 vCPUs (AMD EPYC).", "Together these used 18 vCPU-minutes."]}}